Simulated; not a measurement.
{"series": "Loss of Me from YMeZ2 as a radical, in the gas", "what_changes": "the ligand Z, which stays", "about": "These values are gathered from the members' own records, and the series may have further members that aren't given here. A pair of members is compared in the methods that have both. The methods disagree on it if two put it in opposite orders, each by more than any stated margin, and it's otherwise too close to tell if one is within that margin. Signs are counted likewise. A percentage is null where the mean size is within the margin. Agreement between methods doesn't show that they're right.", "quantities": [{"quantity": "the reaction's enthalpy at 298 K, in kJ/mol", "methods_and_checks": ["Single points, in Gaussian bases, on PBE0-D3(BJ) structures, with shared vibrational and spin–orbit terms. CCSD(T) is in a triple-zeta basis, with MP2's correction to quadruple zeta. A member may never have been made. The check that follows covers only the members that are marked as within it. On 30 measured transition metals' bond enthalpies (nearly all to F, Cl or methyl, and none of them to Zr or Hf), ωB97M-V is off by a mean of 18 kJ/mol (4.8%), and passes the marks that were set beforehand."], "members": [{"member": "YCp2Me (Z = Cp)", "note": "The DFT code warned of YCp2 in CCSD(T) (large singles), so that method's value is less sure.", "ωB97M-V": 297.3, "PBE0-D3(BJ)": 278.1, "r²SCAN-D4": 267.1, "ωB97M(2)": 284.3, "CCSD(T)": 288.3}, {"member": "YMe3 (Z = Me)", "ωB97M-V": 280.5, "PBE0-D3(BJ)": 261.7, "r²SCAN-D4": 250.1, "ωB97M(2)": 268.6, "CCSD(T)": 273.3}, {"member": "YMeCl2 (Z = Cl)", "ωB97M-V": 289.7, "PBE0-D3(BJ)": 274.7, "r²SCAN-D4": 264.3, "ωB97M(2)": 277.0, "CCSD(T)": 281.6}], "agreement": {"margin": 4.0, "all methods": {"on_each_member's_sign": {"agree": 3, "disagree": 0}, "on_each_pair's_order": {"agree": 2, "disagree": 0, "too_close_to_tell": 1}}, "PBE0-D3(BJ) against ωB97M-V": {"on_each_member's_sign": {"agree": 3, "disagree": 0}, "on_each_pair's_order": {"agree": 2, "disagree": 0, "too_close_to_tell": 1}, "mean_difference": -17.7, "mean_absolute_difference_as_percent_of_the_mean_size": 6.1, "mean_absolute_difference_in_changes_between_members_as_percent_of_their_mean_size": 25.0}, "r²SCAN-D4 against ωB97M-V": {"on_each_member's_sign": {"agree": 3, "disagree": 0}, "on_each_pair's_order": {"agree": 2, "disagree": 0, "too_close_to_tell": 1}, "mean_difference": -28.7, "mean_absolute_difference_as_percent_of_the_mean_size": 9.9, "mean_absolute_difference_in_changes_between_members_as_percent_of_their_mean_size": 29.8}, "ωB97M(2) against ωB97M-V": {"on_each_member's_sign": {"agree": 3, "disagree": 0}, "on_each_pair's_order": {"agree": 3, "disagree": 0}, "mean_difference": -12.5, "mean_absolute_difference_as_percent_of_the_mean_size": 4.3, "mean_absolute_difference_in_changes_between_members_as_percent_of_their_mean_size": 6.5}, "CCSD(T) against ωB97M-V": {"on_each_member's_sign": {"agree": 3, "disagree": 0}, "on_each_pair's_order": {"agree": 3, "disagree": 0}, "mean_difference": -8.1, "mean_absolute_difference_as_percent_of_the_mean_size": 2.8, "mean_absolute_difference_in_changes_between_members_as_percent_of_their_mean_size": 10.7}}}, {"quantity": "the length of the bond that breaks, in Å", "methods_and_checks": ["Relaxed in PBE0-D3(BJ), in the DFT code. On 33 measured gas-phase bond lengths, PBE0-D3(BJ) is off by a mean of 0.009 Å (0.5%), and passes the marks that were set beforehand."], "members": [{"member": "YCp2Me (Z = Cp)", "PBE0-D3(BJ)": 2.376}, {"member": "YMe3 (Z = Me)", "PBE0-D3(BJ)": 2.338}, {"member": "YMeCl2 (Z = Cl)", "PBE0-D3(BJ)": 2.31}]}]}